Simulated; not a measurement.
{"formula": "In7GaP8", "space_group": "F-43m", "property": "Seebeck coefficient against doping and temperature", "of": {"carriers": "electrons"}, "method": {"name": "Boltzmann equation at a constant relaxation time, on HSE06's bands with spin–orbit coupling, as our own script fitted them to its levels and r²SCAN's", "program": "The DFT code and BoltzTraP2 26.3.1"}, "notes": ["BoltzTraP2 interpolated the bands from 77 k-points that symmetry leaves distinct, and misses further points near the edges by about 1 meV.", "Each mass is that of one parabolic band with as many electrons and the same conductivity or Seebeck coefficient.", "While one sign of carrier conducts, the coefficient depends on how the relaxation time changes with energy, and not on its length. The second set of values has scattering in proportion to the density of states, which in doped crystals missed measurements by more, nearly always falling short, and sometimes had the wrong sign.", "Doping only moves the Fermi level in the static crystal's bands, which is crude at 10²¹ per cm³. Phonon drag and polarons are left out, and whether the crystal can be so doped or so heated isn't calculated."], "caution": "Some of these results are doubtful; see the notes after them.", "structure": {"cell": {"a": 11.661}, "sites": [["In", "4a", 0, 0, 0], ["In", "24g", 0.0004, 0.25, 0.25], ["Ga", "4b", 0.5, 0.5, 0.5], ["P", "16e", 0.3804, 0.3804, 0.3804], ["P", "16e", 0.875, 0.875, 0.875]], "relaxed_in": "r²SCAN+rVV10", "starting_structure": "an ordered model of a disordered alloy, made by putting other elements into a structure from the Materials Project or the Crystallography Open Database and relaxing it with the learned potential PET-OMat"}, "values": {"net_doping_per_cm3": [1e+18, 1e+19, 1e+20, 1e+21], "seebeck_coefficient_microvolt_per_K": {"300 K": [-208, -68, null, null], "600 K": [-297, -127, -43, null], "900 K": [-356, -176, -75, null]}, "seebeck_coefficient_with_scattering_by_density_of_states_microvolt_per_K": {"300 K": [-158, -33, null, null], "600 K": [-238, -73, 10, null], "900 K": [-289, -109, 7, null]}, "conductivity_over_relaxation_time_1e18_per_ohm_m_s": {"300 K": [0.25, 2.2, null, null], "600 K": [0.23, 2.0, 12, null], "900 K": [0.2, 1.9, 12, null]}, "undoped_seebeck_coefficient_microvolt_per_K": {"900 K": -446}, "undoped_seebeck_coefficient_with_scattering_by_density_of_states_microvolt_per_K": {"900 K": -768}, "undoped_conductivity_over_relaxation_time_1e18_per_ohm_m_s": {"900 K": 0.00083}, "undoped_carriers_of_each_sign_per_cm3": {"900 K": 3200000000000000.0}, "fermi_level_above_the_conduction_band_bottom_eV": {"300 K": [0.01, 0.15, null, null], "600 K": [-0.04, 0.13, 0.49, null], "900 K": [-0.12, 0.09, 0.46, null]}, "conductivity_mass_in_electron_masses": {"300 K": [0.11, 0.13, null, null], "600 K": [0.12, 0.14, 0.23, null], "900 K": [0.14, 0.15, 0.24, null]}, "seebeck_mass_in_electron_masses": {"300 K": [0.1, 0.11, null, null], "600 K": [0.11, 0.11, 0.16, null], "900 K": [0.11, 0.12, 0.18, null]}, "highest_power_factor_over_relaxation_time_1e10_W_per_m_K2_s": {"300 K": 1.2, "600 K": 3.3, "900 K": 7.0}, "doping_at_that_power_factor_per_cm3": {"300 K": 3e+18, "600 K": 9e+18, "900 K": 1e+20}, "seebeck_coefficient_at_that_power_factor_microvolt_per_K": {"300 K": -134, "600 K": -137, "900 K": -74}, "with_a_coefficient_of_at_least_100_microvolt_per_K": {"highest_power_factor_over_relaxation_time_1e10_W_per_m_K2_s": {"900 K": 6.0}, "doping_at_that_power_factor_per_cm3": {"900 K": 2e+19}, "seebeck_coefficient_at_that_power_factor_microvolt_per_K": {"900 K": -132}}, "gap_of_these_bands_eV": 1.42}, "ground_state": {"method": "r²SCAN+rVV10", "program": "dft", "energy_above_hull_meV_per_atom": 14, "magnetic_order": "none"}, "notes_on_the_results": {"notes": ["The bands are r²SCAN's, corrected by a fit to HSE06's own levels at 33 k-points. Near the edges the fit misses a point that is left out of it by about 3 meV, on average.", "The bands have a gap of 1.42 eV, against a gap of 1.02 eV in r²SCAN with spin–orbit coupling.", "Within 0.3 eV of their bottom, the conduction bands have minima at Γ (one valley).", "The undoped values hang on the gap, and the coefficient above all on the assumption that electrons and holes have the same relaxation time. At 900 K they hold only for a perfect crystal, since a real one's defects can outnumber so few carriers. At 900 K the coefficient can be tens of μV/K off, since the sums count no state over 18 kT from the Fermi level. At 300 and 600 K the gap is too wide for the sums to give them.", "A null Seebeck coefficient at one doping is where the Fermi level would lie over 0.5 eV beyond the gap, which wasn't calculated.", "The highest power factor is sought among the dopings of 10¹⁷ to 10²¹ per cm³ that give the coefficient the carriers' own sign, and leave the Fermi level within 0.5 eV of the gap. At 900 K it is still rising at one of those limits. At 900 K its coefficient is under 100 μV/K in size, so the carriers' own conduction of heat would leave a poor thermoelectric.", "The remaining notes are on the crystal's structure and ground state.", "At its size, the gap in r²SCAN+rVV10 is typically 20 to 40% too narrow, by our tests, and can be under half the real one."], "on_the_method": {"known_error": "In our only tests with gaps over 1 eV in r²SCAN, on three oxides and TiCoSb, whose gaps reach 2.2 eV, it fell short of all 14 measured coefficients, typically by a third."}}, "run_times": {"this_property": ["r²SCAN single point, 2 runs (16 atoms): 5 s (3×3×3 k-mesh) and 8 s (5×5×5 k-mesh) on 4 vCPUs (AMD EPYC).", "r²SCAN single point with band energies, 2 runs (16 atoms, 3×3×3 k-mesh): 6 s (bands at 2 k-points) and 12 s (bands at 22 k-points) on 4 vCPUs (AMD EPYC).", "r²SCAN+SOC single point with band energies, 5 runs (16 atoms, 3×3×3 k-mesh): from 11 s (bands at 3 k-points) to 46 s (bands at 42 k-points) on 16 vCPUs (AMD EPYC), summing to 2.2 min.", "Gaussian-process model of a hybrid's correction to the bands, 3 runs: 1 to 2 s each on 4 vCPUs (AMD EPYC), summing to 4 s.", "HSE06+SOC single point with band energies, 2 runs (16 atoms, 2×2×2 k-mesh, light settings): 5.6 min (bands at 12 k-points) and 7.3 min (bands at 18 k-points) on 16 vCPUs (AMD EPYC).", "BoltzTraP2, band interpolation and Boltzmann transport (16 atoms, 32 bands, 77 irreducible k-points): 9 s on 4 vCPUs (AMD EPYC).", "BoltzTraP2, band interpolation and search for valleys (16 atoms, 32 bands, 77 irreducible k-points): 6 s on 4 vCPUs (AMD EPYC).", "Together these used 4.1 vCPU-hours."]}}